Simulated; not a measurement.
{"formula": "CaGeS2", "space_group": "P2_1/m", "property": "refractive index and optical absorption", "method": {"name": "r²SCAN+rVV10 by independent particles, moved to HSE06's gap, without excitons, local fields, phonons or spin–orbit coupling", "program": "dft", "known_error": "In our tests on 54 crystals with direct gaps over 1.2 eV, it missed the refractive index measured below the gap by 3% on average, while Abbe numbers were about a quarter too high, and absorption near the edge was often only half the measured."}, "notes": ["The onsets share the error of HSE06's gap. In our tests on 150 semiconductors to which it gave 1 to 4 eV, HSE06 missed the measured gap by 0.3 eV on average, and was up to about 1 eV too narrow in ionic ones.", "Coordinates of k are in the reciprocal axes of the conventional cell.", "The remaining notes are on the crystal's structure and ground state.", "The gap in r²SCAN+rVV10 is typically 20 to 30% too narrow, by our tests."], "caution": "Some of these results are doubtful; see the notes after them.", "structure": {"cell": {"a": 4.049, "b": 3.877, "c": 11.181, "beta": 89.63}, "sites": [["Ca", "2e", 0.2482, 0.25, 0.372], ["Ge", "2e", 0.2186, 0.25, 0.8754], ["S", "2e", 0.1681, 0.25, 0.1236], ["S", "2e", 0.2499, 0.25, 0.6283]], "relaxed_in": "r²SCAN+rVV10", "starting_structure": "a calculated one from the Open Quantum Materials Database"}, "values": {"refractive_index_at_long_wavelengths": 3.03, "electronic_permittivity": 9.19, "refractive_index_at_589_nm": 3.3, "refractive_index_at_589_nm_by_polarisation": {"at 30° from a": 2.99, "at 30° from c": 3.14, "along b": 3.75}, "birefringence_at_long_wavelengths": 0.424, "birefringence_at_589_nm": 0.752, "abbe_number": null, "onset_of_direct_absorption_at_1_per_μm_eV": 1.5, "onset_above_band_gap_eV": 0.01, "onset_of_direct_absorption_at_10_per_μm_eV": 1.6, "direct_absorption_at_589_nm_per_μm": 9.1, "efficiency_of_an_ideal_solar_cell_0.5_μm_thick_by_direct_absorption_percent": 31.6}, "ground_state": {"method": "r²SCAN+rVV10", "program": "dft", "energy_above_hull_meV_per_atom": 97, "magnetic_order": "none"}, "notes_on_the_results": {"notes": ["Every transition is moved up by 0.30 eV, which makes the least direct gap 1.50 eV, as in HSE06. That is also its band gap, to within 0.02 eV.", "The transition across r²SCAN+rVV10's least direct gap, at a point near k = (0.44, 0, −0.18), is allowed: its Kane energy 2|p|²/m is 1.73 eV, as a mean over polarisations.", "Some polarisation reaches 1 per μm at 1.50 eV, and at 1.78 eV all of them do, a spread of 0.28 eV. The first polarisation lies along a and the last at 6° from c, 84° apart.", "Up to 9 eV, the mean ε₂, smoothed by 0.1 eV, has peaks of 3.6 at 1.7 eV and 12 at 4.6 eV.", "Light of 589 nm lies above the direct gap, so the index there is the real part of a complex one, which we haven't tested and which can change fast with the wavelength. The mean index rises by 0.2691 from 656 to 486 nm, for an Abbe number of 8.6, which doesn't count, since the crystal absorbs at or near those wavelengths.", "Sunlight (AM1.5G) offers 29.4 mA/cm² above the band gap of 1.49 eV, of which a film 500 nm thick on a mirror, with no reflection at its front, absorbs 28.9. With only the radiative loss of a perfect absorber with that gap, a film's efficiency would be 31.6%.", "The remaining notes are on the crystal's structure and ground state.", "The crystal's relaxation moved far from the starting structure.", "The crystal's strongest bonds, judged by their lengths, formed layers before its relaxation, and now form a three-dimensional network."]}, "run_times": {"this_property": ["HSE06 single point with band energies (8 atoms, 96 k-points, bands at 9 k-points): 22 s on 16 vCPUs (AMD EPYC).", "r²SCAN+rVV10 single point with independent-particle optics (8 atoms, 100 k-points, 50-point k-mesh for the optics, 80 bands, k·p interpolation between the k-points): 40 s on 4 vCPUs (AMD EPYC).", "r²SCAN+rVV10 single point with independent-particle optics (8 atoms, 100 k-points, 1 k-point for the optics, 23 empty bands): 18 s on 4 vCPUs (Intel Xeon).", "Together these used 9.7 vCPU-minutes."]}}